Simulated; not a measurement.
{"formula": "Ba3Sc2NbO9", "space_group": "P-3m1", "property": "Bader charges", "method": {"name": "r²SCAN, with Bader's analysis of the density", "program": "our DFT code", "known_error": "In our tests on over 100 crystals, our DFT code's and VASP's mean charges of an element differed by 0.01 e in the median, and by about 0.3 e at most, in perchlorates, where our DFT code's match a calculation with all the electrons."}, "notes": ["Sites are numbered by element in the order of the structure's list, and are given only where an element's atoms differ by 0.05 e or more.", "A Bader charge is not an oxidation state: in a salt it's usually smaller, and in an alloy it also counts how the atoms share the space.", "Our own script averages the atoms' charges, and gives any maximum of the density on a bond between two like atoms of a non-metal or metalloid to those atoms.", "Electrons between the atoms, as in an electride, count as an atom's unless the density has a maximum there.", "The remaining notes are on the crystal's structure and ground state.", "r²SCAN can give a metal moments that are too large, or that the real one lacks, and can choose the wrong order."], "caution": "The crystal's structure or ground state is in some doubt; see the notes after the results.", "values": {"mean_charges_e": {"Ba": 1.58, "Sc": 2.09, "Nb": 2.84, "O": -1.31}, "charges_of_unlike_sites_e": {"O1": -1.27, "O2": -1.33}, "mean_basin_volumes_Å3": {"Ba": 22.0, "Sc": 8.2, "Nb": 8.8, "O": 13.5}}, "structure": {"cell": {"a": 5.844, "c": 7.2}, "sites": [["Ba", "1a", 0, 0, 0], ["Ba", "2d", "1/3", "2/3", 0.33], ["Sc", "2d", "1/3", "2/3", 0.8316], ["Nb", "1b", 0, 0, 0.5], ["O", "3e", 0.5, 0, 0], ["O", "6i", 0.1614, 0.8386, 0.6594]], "relaxed_in": "r²SCAN", "starting_structure": "a calculated one from the Alexandria database"}, "ground_state": {"method": "r²SCAN", "program": "our DFT code", "energy_above_hull_meV_per_atom": 32, "magnetic_order": "ferromagnetic", "kind_of_order_is_decided_in_this_method": false}, "notes_on_the_results": {"notes": ["The remaining notes are on the crystal's structure and ground state.", "The magnetic order is undecided, since the lowest states are too close to rank with confidence.", "The ground state's Fermi level lies about 0.2 eV below a gap of about 3.3 eV, with 1 hole between them for every 15 atoms. The crystal's carriers and moments are those of holes in its anions' p bands. A functional without exact exchange spreads such holes too far, and so can a hybrid on the same symmetric structure. A real crystal would probably trap them, on single anions or in bonds between two, and not be a magnetic metal."]}, "run_times": {"this_property": ["Our DFT code, r²SCAN single point with Bader charges (15 atoms, 486 k-points, spin-polarised): 27 s on 16 vCPUs (AMD EPYC)."]}}